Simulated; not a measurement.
{"material": "amorphous Sn₅₄Zn₄₆ oxide", "family": "amorphous oxide semiconductors", "design": {"base": "Sn", "second": "Zn", "second_percent": 46, "third": null, "third_percent": 0, "fourth": null, "fourth_percent": 0}, "nominal_atomic_percent": {"O": 60.63, "Sn": 21.26, "Zn": 18.11}, "method": "One cell of this glass, which learned potentials quenched from the melt and DFT then relaxed. One cell's values scatter about the glass's. Springs kept the hot anions from pairing. So fast a quench leaves more disorder than a real glass has, and the composition may really crystallise or unmix. VASP then calculated the cells in r²SCAN+rVV10 at one k-point, without spin. A cell counts as relaxed if no force is over 0.15 eV/Å. A learned potential proposes how the ions follow a strain or a field, and directions in which it slides are pinned. That can leave one cell's modulus a fifth too high. The moduli are Voigt's averages, an upper bound. Neighbours are counted within 1.32 times the cation's usual distance to its three nearest anions, and their means are over the cations. The mean bond length averages each kind of bond's median. The formation energy is from the elements' crystals and molecules, whose runs had their own cutoff and k-meshes, with no correction. The electrons' responses are plain r²SCAN's. The spectrum is of independent electrons on a finer mesh, with the empty bands raised by HSE06's shift. Tauc's line is fitted where α is 30,000 to 200,000 per cm, and no gap is given where it ends well below the cells' lowest transitions. The index is at 633 nm, from ε∞ in a finite field, with that spectrum's dispersion.", "check_against_measurements": {"summary": "Against measurements on dense films and bulk glasses of oxides and oxynitrides, this method's mean error, and its root-mean-square error in a change, were: density 1% low and 5% (45 cases); Young's modulus 18% low and 21% (29 cases); index 1% high and 3% (34 cases); dielectric constant κ 3% low and 37% (76 cases); Tauc gap 13% low and 23% (31 cases, and 1 with no value). Over amorphous materials of all sorts, they were 1% high and 2% for 50 bond lengths, and 1% high and 13% for 53 coordination numbers. No formation energy or thermal conductivity was compared.", "properties": {"density": {"bar": "met", "least_change_taken_as_resolved": "12%"}, "Young's modulus": {"bar": "missed, with an error in a change of 21% (23% among films), against a bar of 11% and 64% for predicting no change", "least_change_taken_as_resolved": "26%"}, "refractive index": {"bar": "missed, with an error in a change of 4.1% among films, against a bar of 3.5% and 19% for predicting no change", "least_change_taken_as_resolved": "7%"}, "dielectric constant κ": {"bar": "missed, with an error in a change of 37% (45% among films), against a bar of 15% and 90% for predicting no change", "least_change_taken_as_resolved": "57%"}, "mean bond length": {"bar": "missed, with an error in a change of 2.7% among films, against a bar of 2% and 22% for predicting no change", "least_change_taken_as_resolved": "4%"}, "mean coordination number": {"bar": "missed, with an error in a change of 13% (15% among films), against a bar of 10% and 69% for predicting no change", "least_change_taken_as_resolved": "17%"}}}, "atoms_in_the_cell": {"O": 60, "Sn": 21, "Zn": 18}, "density_g_per_cm3": 6.374, "youngs_modulus_gpa": 103.421, "mean_coordination": 5.359, "mean_bond_length_angstrom": 2.048, "formation_energy_ev_per_atom": -1.685, "bulk_modulus_gpa": 88.653, "shear_modulus_gpa": 39.608, "failures": [], "structure_from_the_learned_potential": {"cubic_cell_side_angstrom": 10.633, "positions_angstrom": {"O": [[8.34, 1.16, 10.142], [7.627, 4.14, 5.623], [9.766, 0.537, 3.275], [5.023, 5.403, 7.578], [2.785, 7.483, 3.84], [5.502, 4.697, 0.069], [8.369, 7.646, 2.753], [7.302, 9.635, 4.068], [8.045, 10.143, 1.438], [2.469, 8.345, 6.416], [2.411, 4.644, 10.033], [2.893, 2.408, 1.218], [9.174, 9.69, 5.746], [7.677, 2.435, 2.022], [2.858, 7.359, 0.952], [5.298, 1.539, 0.157], [8.249, 5.908, 0.482], [7.416, 6.372, 8.269], [2.57, 5.053, 2.328], [5.286, 1.423, 3.147], [7.553, 7.158, 5.462], [9.972, 7.528, 7.628], [7.184, 1.52, 4.889], [0.916, 2.85, 6.444], [4.932, 2.943, 5.395], [5.337, 7.015, 2.714], [5.137, 9.697, 1.893], [1.924, 6.008, 7.834], [1.662, 2.605, 3.771], [8.126, 9.765, 8.105], [3.969, 7.471, 9.191], [5.131, 4.269, 2.913], [0.622, 10.109, 7.631], [10.163, 4.478, 4.467], [5.727, 9.709, 9.598], [3.267, 0.393, 8.109], [10.405, 3.107, 1.544], [6.107, 7.41, 0.183], [8.993, 8.423, 10.203], [1.455, 8.547, 9.619], [4.827, 9.476, 4.791], [10.087, 4.593, 7.769], [10.284, 7.598, 4.637], [3.172, 3.101, 7.466], [2.809, 4.928, 5.149], [5.94, 0.255, 6.917], [10.622, 5.938, 2.341], [0.192, 8.644, 1.955], [0.752, 2.431, 9.088], [6.098, 2.431, 8.462], [7.744, 4.921, 2.966], [0.039, 6.262, 10.226], [0.958, 9.873, 4.741], [3.164, 0.878, 5.333], [9.047, 1.93, 7.128], [4.978, 6.597, 5.283], [3.241, 10.186, 0.12], [0.283, 0.575, 0.569], [8.446, 3.782, 9.852], [2.568, 10.445, 2.751]], "Sn": [[2.067, 6.644, 9.821], [0.831, 4.2, 2.916], [2.784, 2.929, 5.427], [7.639, 9.873, 10.097], [9.553, 7.273, 1.151], [4.998, 0.819, 8.879], [5.608, 6.191, 9.31], [4.458, 8.554, 0.408], [9.226, 1.199, 1.437], [3.961, 5.766, 3.669], [6.713, 3.302, 3.772], [0.364, 8.605, 6.24], [2.865, 9.367, 4.528], [9.061, 5.635, 9.18], [7.932, 0.42, 6.503], [9.565, 3.568, 6.099], [4.003, 0.795, 1.603], [5.18, 0.877, 5.147], [6.167, 8.007, 4.226], [1.562, 4.076, 8.202], [9.352, 9.205, 3.697]], "Zn": [[6.651, 0.098, 2.597], [10.319, 9.019, 8.959], [9.404, 2.307, 9.018], [1.287, 2.206, 0.294], [6.554, 5.667, 6.279], [3.744, 4.112, 0.898], [8.178, 8.027, 7.091], [6.625, 2.963, 10.311], [1.444, 9.665, 0.755], [8.691, 4.146, 1.345], [3.343, 6.43, 6.539], [5.101, 3.5, 7.302], [2.626, 9.245, 8.217], [8.995, 6.124, 4.066], [6.487, 5.862, 1.625], [1.044, 0.807, 3.51], [1.489, 1.178, 7.653], [1.531, 7.213, 2.469]]}}, "structure_relaxed_by_dft": {"cubic_cell_side_angstrom": 10.645, "positions_angstrom": {"O": [[8.331, 1.161, 10.156], [7.637, 4.144, 5.631], [9.782, 0.528, 3.271], [5.034, 5.408, 7.591], [2.797, 7.498, 3.835], [5.512, 4.713, 0.072], [8.383, 7.655, 2.759], [7.314, 9.646, 4.089], [8.053, 10.151, 1.444], [2.476, 8.355, 6.424], [2.419, 4.651, 10.042], [2.89, 2.413, 1.22], [9.195, 9.701, 5.754], [7.684, 2.448, 2.011], [2.886, 7.35, 0.948], [5.291, 1.552, 0.157], [8.26, 5.922, 0.475], [7.424, 6.385, 8.284], [2.572, 5.065, 2.339], [5.287, 1.42, 3.148], [7.562, 7.169, 5.474], [9.977, 7.542, 7.648], [7.198, 1.528, 4.876], [0.91, 2.845, 6.448], [4.927, 2.94, 5.411], [5.353, 7.019, 2.722], [5.139, 9.708, 1.891], [1.922, 6.017, 7.84], [1.671, 2.612, 3.777], [8.132, 9.782, 8.118], [3.975, 7.482, 9.188], [5.131, 4.267, 2.931], [0.626, 10.113, 7.639], [10.175, 4.465, 4.467], [5.728, 9.732, 9.61], [3.272, 0.401, 8.121], [10.413, 3.1, 1.55], [6.121, 7.434, 0.174], [9.007, 8.44, 10.227], [1.455, 8.553, 9.64], [4.836, 9.49, 4.799], [10.097, 4.614, 7.759], [10.3, 7.589, 4.653], [3.169, 3.116, 7.479], [2.815, 4.933, 5.159], [5.947, 0.264, 6.919], [10.631, 5.938, 2.34], [0.201, 8.645, 1.965], [0.746, 2.44, 9.097], [6.116, 2.439, 8.472], [7.753, 4.923, 2.969], [0.045, 6.262, 10.239], [0.952, 9.873, 4.741], [3.161, 0.872, 5.343], [9.046, 1.927, 7.126], [4.986, 6.608, 5.294], [3.237, 10.2, 0.121], [0.264, 0.568, 0.547], [8.464, 3.791, 9.85], [2.57, 10.462, 2.758]], "Sn": [[2.074, 6.651, 9.827], [0.832, 4.201, 2.914], [2.783, 2.932, 5.44], [7.642, 9.878, 10.114], [9.568, 7.281, 1.153], [5.005, 0.833, 8.888], [5.616, 6.201, 9.322], [4.461, 8.569, 0.4], [9.23, 1.201, 1.438], [3.969, 5.774, 3.68], [6.726, 3.302, 3.762], [0.369, 8.602, 6.253], [2.869, 9.378, 4.534], [9.077, 5.649, 9.182], [7.938, 0.411, 6.496], [9.574, 3.568, 6.106], [4.001, 0.799, 1.603], [5.182, 0.882, 5.149], [6.176, 8.016, 4.238], [1.556, 4.084, 8.215], [9.377, 9.208, 3.707]], "Zn": [[6.655, 0.085, 2.608], [10.33, 9.042, 8.978], [9.406, 2.29, 9.022], [1.282, 2.2, 0.292], [6.567, 5.671, 6.291], [3.751, 4.116, 0.899], [8.178, 8.04, 7.105], [6.637, 2.967, 10.329], [1.439, 9.679, 0.765], [8.703, 4.153, 1.332], [3.353, 6.436, 6.553], [5.105, 3.508, 7.315], [2.626, 9.26, 8.233], [9.017, 6.122, 4.066], [6.509, 5.884, 1.626], [1.044, 0.816, 3.529], [1.486, 1.176, 7.66], [1.548, 7.207, 2.46]]}}, "run_times": ["melt and quench on the learned potential PET-MAD-S 1.6 (with VASP's single points, to correct its pressure), 4 runs (99 atoms): 2,059 to 3,746 s each on 16 vCPUs (AMD EPYC, Intel Xeon).", "r²SCAN+rVV10 relaxation in VASP, 6 runs (99 atoms): 673 to 1,259 s each on 16 vCPUs (AMD EPYC, Intel Xeon).", "r²SCAN response to a field in VASP, 4 runs (99 atoms): 1,350 to 4,463 s each on 16 vCPUs (AMD EPYC, Intel Xeon).", "r²SCAN+rVV10 force constants in VASP, 4 runs (99 atoms): 1,572 to 2,468 s each on 16 vCPUs (AMD EPYC, Intel Xeon).", "r²SCAN+rVV10 elastic constants in VASP, 6 runs (99 atoms): 2,175 to 3,439 s each on 16 vCPUs (AMD EPYC, Intel Xeon).", "HSE06 levels in VASP, 4 runs (99 atoms): 197 to 436 s each on 16 vCPUs (AMD EPYC, Intel Xeon).", "r²SCAN optical spectrum in VASP, 4 runs (99 atoms): 1,333 to 1,905 s each on 16 vCPUs (AMD EPYC, Intel Xeon).", "melt and quench on the learned potential PET-MAD-S 1.6, 2 runs (99 atoms): 8,709 to 11,891 s each on 4 vCPUs (AMD EPYC)."]}